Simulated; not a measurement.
{"formula": "C14H28Co3N6O20P4", "space_group": "P-1", "property": "vacancy", "of": {"defect": "P vacancy", "charge": 0}, "method": {"name": "r²SCAN+rVV10 supercell, relaxed in a fixed cell", "program": "dft", "known_error": "In 25 pure metals the vacancy's energy was 0.3 eV from the measured one on average and up to 1.1 eV off, and five vacancies other than O's in compounds with a gap were 0.2 to 1.1 eV too low; no alloy or metallic compound was checked, and of magnetic compounds only two oxides, whose O vacancies were 0.3 and 0.9 eV too high."}, "notes": ["Only the neutral defect was calculated, though in a crystal with a gap a charged one may cost less.", "An element's sites are numbered in the order in which the structure lists them.", "The remaining notes are on the crystal's structure and ground state.", "Without a U, the gap in r²SCAN+rVV10 of a compound with moments on an open d shell can be several times too narrow.", "r²SCAN+rVV10 can choose the wrong magnetic order, or give one to a crystal that really has none."], "values": {"formation_energy_with_its_atom_put_in_its_element_eV": null, "element_as": null, "change_of_net_moment_muB": null}, "structure": {"cell": {"a": 6.417, "b": 8.969, "c": 12.426, "alpha": 75.86, "beta": 80.57, "gamma": 79.67}, "sites": [["N", "2i", -0.0218, 0.33, 0.3566], ["N", "2i", 0.0443, 0.4249, 0.6531], ["N", "2i", 0.2549, 0.5853, 0.9447], ["H", "2i", 0.0303, 0.5075, 0.8738], ["H", "2i", 0.1218, 0.214, 0.6109], ["H", "2i", 0.0425, 0.2147, 0.354], ["H", "2i", 0.1659, 0.3638, 0.9727], ["H", "2i", 0.1543, 0.7144, 0.3804], ["H", "2i", 0.1946, 0.6994, 0.9114], ["H", "2i", 0.2478, 0.1745, 0.8246], ["H", "2i", 0.2614, 0.4292, 0.3478], ["H", "2i", 0.2984, 0.5851, 0.023], ["H", "2i", 0.3539, 0.6819, 0.6404], ["H", "2i", 0.274, 0.1797, 0.1153], ["H", "2i", 0.383, 0.3624, 0.6518], ["H", "2i", 0.3896, 0.5473, 0.8951], ["H", "2i", 0.4808, 0.8441, 0.9233], ["Co", "1a", 0, 0, 0], ["Co", "2i", 0.4368, 0.0233, 0.2883], ["C", "2i", 0.0107, 0.7276, 0.3403], ["C", "2i", 0.0462, 0.8259, 0.2202], ["C", "2i", 0.0899, 0.4842, 0.9546], ["C", "2i", 0.091, 0.4428, 0.3503], ["C", "2i", 0.2341, 0.6095, 0.6447], ["C", "2i", 0.2493, 0.4545, 0.6501], ["C", "2i", 0.476, 0.0893, 0.4923], ["P", "2i", 0.0244, 0.9708, 0.767], ["P", "2i", 0.3198, 0.7848, 0.145], ["O", "2i", 0.0226, 0.1294, 0.114], ["O", "2i", 0.0941, 0.193, 0.854], ["O", "2i", 0.1132, 0.0513, 0.3151], ["O", "2i", 0.258, 0.9482, 0.7243], ["O", "2i", 0.2924, 0.8849, 0.0265], ["O", "2i", 0.3719, 0.6129, 0.1442], ["O", "2i", 0.4108, 0.1935, 0.1344], ["O", "2i", 0.3981, 0.1654, 0.4053], ["O", "2i", 0.4717, 0.8409, 0.2041], ["O", "2i", 0.5175, 0.1461, 0.5678]], "relaxed_in": "r²SCAN+rVV10", "starting_structure": "a measured one from the Crystallography Open Database"}, "ground_state": {"method": "r²SCAN+rVV10", "program": "dft", "energy_above_hull_meV_per_atom": 176, "magnetic_order": "antiferromagnetic"}, "notes_on_the_results": {"notes": ["Its energy isn't settled. Of the 97 atoms over 5.0 Å away, it moves 7 by more than the 0.5 Å that is allowed. The largest such move is H's 0.78 Å, so the supercell may be too small for it, or the crystal unstable. The electrons or holes that it frees crowd the bands of so small a supercell, which can make its energy far too high. In a supercell of 150 atoms that repeats every 10.0 Å, the calculation gave 5.38 eV for the vacancy on P1, against black P (space group Cmce; measured enthalpies usually start from red P or else from white P, which lies higher). That is after 1.74 eV was taken off, by an estimate, for electrons or holes that crowd the bands. The cell's net moment changed by 1.53 μB. A lone vacancy's energy in this crystal may be very different, so nothing here counts as a value. A learned potential (PET-OMat) gave DFT its first guess. Six further starting structures for DFT, on one of the sites, had a new bond between two of the vacancy's anions, or one anion moved into the empty site. Those gave no clearly lower form."]}, "run_times": {"this_property": ["Choice of a supercell: 1 s on 16 vCPUs (AMD EPYC).", "The learned potential PET-OMat, relaxations of a supercell with a vacancy (149 atoms, 2 defect positions): 8.5 min on 16 vCPUs (AMD EPYC).", "r²SCAN+rVV10 relaxation in a fixed cell, 10 runs (6 k-points, spin-polarised): from 2.5 min (149 atoms, 11 steps) to 8.1 min (149 atoms, 36 steps) on 16 vCPUs (AMD EPYC), summing to 49 min.", "r²SCAN+rVV10 single point, 11 runs (spin-polarised): from 37 s (150 atoms, 6 k-points) to 1.9 min (149 atoms, 12 k-points) on 16 vCPUs (AMD EPYC), summing to 13 min.", "Together these used 19 vCPU-hours.", "Its runs, timed or not, include those on the perfect crystal, but not any shared ones behind its element's energy."]}}